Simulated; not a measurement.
{"formula": "Mg3CdTe4", "space_group": "P-4m2", "property": "surface energy and band edges", "of": {"face": "(1 0 0)", "terminations": ["Mg2Te2, with MgCdTe2 at 2.29 Å beneath it as cut", "MgCdTe2, with Mg2Te2 at 2.29 Å beneath it as cut"]}, "method": {"name": "r²SCAN+rVV10 on a slab, with HSE06 for the band edges that are marked so", "program": "dft", "known_error": "In our tests on ten faces, ionisation energies were on average 0.4 eV off in HSE06 and 0.8 in r²SCAN, and up to 1.1 and 1.7 too low (MgO), and seven faces' affinities 0.3 and 0.4 eV off on average, and up to 0.9 and 1.2; the surface energy is untested."}, "notes": ["The cut breaks 5.1 Mg–Te (2.78 to 2.79 Å) and 1.7 Cd–Te (2.82 Å) bonds per nm², for the two new faces together.", "The slab's two sides differ, so its energy and stress are their means, and any pair of numbers is in the order of the terminations.", "The slab is bare and stoichiometric. A learned potential (PET-OMat) chose its cut and starting positions, from which r²SCAN+rVV10 relaxed it, with its middle held. A reconstruction may have been missed.", "The remaining notes are on the crystal's structure and ground state.", "The gap in r²SCAN+rVV10 is typically 20 to 30% too narrow, by our tests.", "With spin–orbit coupling a gap in r²SCAN+rVV10 is usually too narrow, so it needn't be nearer the real one than the gap without."], "structure": {"cell": {"a": 4.571, "c": 12.894}, "sites": [["Mg", "1a", 0, 0, 0], ["Mg", "2f", 0.5, 0.5, 0.2484], ["Cd", "1d", 0, 0, 0.5], ["Te", "2g", 0, 0.5, 0.1243], ["Te", "2g", 0, 0.5, 0.6285]], "relaxed_in": "r²SCAN+rVV10", "starting_structure": "a calculated one, made by putting other elements into a structure from the Materials Project or the Crystallography Open Database and relaxing it with the learned potential PET-OMat", "slab": {"atoms": 40, "thickness_A": 22.9, "surface_cell": {"a": 4.57, "b": 12.89, "gamma": 90.0}}}, "values": {"mean_surface_energy_J_per_m2": 0.45, "ionisation_energy_eV": [5.91, 6.01], "electron_affinity_eV": [3.45, 3.55], "ionisation_energy_hse06_eV": [6.14, 6.23], "electron_affinity_hse06_eV": [3.37, 3.46], "mean_tensile_surface_stress_averaged_over_directions_N_per_m": 0.2, "outer_atoms_move_out_from_slab_middle_A": [{"Mg": -0.51, "Te": 0.21}, {"Mg": -0.51, "Cd": -0.59, "Te": 0.19}]}, "ground_state": {"method": "r²SCAN+rVV10", "program": "dft", "energy_above_hull_meV_per_atom": 2, "magnetic_order": "none"}, "notes_on_the_results": {"notes": ["The values leave out spin–orbit coupling, which takes the crystal's gap from 2.46 to 2.21 eV, and can move both band edges."]}, "run_times": {"this_property": ["The learned potential PET-OMat, first guess at the structure, which DFT may not use (8 atoms): 11 s on 4 vCPUs (Intel Xeon).", "The learned potential PET-OMat, screening and relaxations of candidate slabs, 3 runs (at most 128 atoms): from 29 s (1 face) to 5.1 min (14 faces) on 16 vCPUs, summing to 6.3 min.", "r²SCAN+rVV10 single point, 8 runs: from 8 s (8 atoms, 60 k-points) to 4.3 min (40 atoms, 10 k-points, cell with vacuum) on 4 vCPUs, summing to 6.6 min.", "r²SCAN+rVV10 single point, 5 runs (cell with vacuum): from 19 s (32 atoms, 16 k-points) to 74 s (64 atoms, 8 k-points) on 16 vCPUs, summing to 3.3 min.", "r²SCAN+rVV10 relaxation in a fixed cell, 4 runs (cell with vacuum): from 14 s (32 atoms, 9 k-points, 5 steps) to 47 s (40 atoms, 8 k-points, 4 steps) on 16 vCPUs (AMD EPYC), summing to 1.9 min.", "r²SCAN+rVV10 relaxation in a fixed cell, 2 runs (cell with vacuum, 4 steps): 27 s (16 atoms, 9 k-points) and 1.9 min (40 atoms, 3 k-points) on 4 vCPUs (Intel Xeon 6975P-C).", "r²SCAN+rVV10 single point with band energies, 3 runs (cell with vacuum): from 38 s (32 atoms, 16 k-points, bands at 10 k-points) to 2.4 min (64 atoms, 8 k-points, bands at 10 k-points) on 16 vCPUs (AMD EPYC), summing to 4.2 min.", "r²SCAN+rVV10 single point with band energies (8 atoms, 36 k-points, bands at 1 k-point): 10 s on 4 vCPUs (Intel Xeon Platinum 8259CL).", "HSE06 single point with band energies (8 atoms, 36 k-points, bands at 2 k-points): 38 s on 16 vCPUs (Intel Xeon).", "HSE06 single point, 2 runs (cell with vacuum): 2.0 min (16 atoms, 4 k-points) and 3.0 min (24 atoms, 3 k-points) on 16 vCPUs (AMD EPYC).", "HSE06 single point (40 atoms, 2 k-points, cell with vacuum): 11 min on 32 vCPUs (AMD EPYC).", "Together these used 12 vCPU-hours.", "These runs were for 3 cuts of its faces together."]}}